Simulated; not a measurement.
{"formula": "Cu3CrS4", "space_group": "P-43m", "property": "relaxed structure and formation energy", "method": {"name": "r²SCAN", "program": "dft", "known_error": "On magnetic metals in our tests, it missed measured formation enthalpies by 0.08 eV per atom and volumes by 2% on average. Its competing phases and elements may have used one too. Put on one zero, their energies agreed within 0.13 meV per atom in nine of ten, but about one magnetic run in fifty ended in another state."}, "notes": ["A learned potential took the relaxation's first steps, and DFT finished it. No distortion of lower symmetry was looked for, except any that an order of spins or orbitals brings, so the crystal may be unstable against one.", "The hull is built from a list of measured and predicted phases of these elements, in the same method. Most of those were relaxed by a learned potential and then loosely by DFT, which in a few left the potential's cell as it was.", "In our tests the cohesive energies of 22 transition metals missed by 0.4 eV per atom on average, and a compound carries its elements' errors in proportion.", "The states at the Fermi level are averaged over about 0.1 eV.", "The formation energy is relative to fcc Cu, antiferromagnetic bcc Cr and orthorhombic S₈.", "Our list of phases has no other structure of this formula, so none was compared.", "Without a U, r²SCAN can turn an insulating sulfide or selenide with moments into a metal, as r²SCAN did GaV₄S₈ in our tests, though most such metals had no gap in HSE06 either.", "r²SCAN can give a metal moments that are too large, or that the real one lacks, and can choose the wrong order."], "values": {"formation_energy_eV_per_atom": -0.5, "energy_above_hull_meV_per_atom": 46, "cohesive_energy_eV_per_atom": 3.87, "band_gap_eV": 0.0, "states_at_fermi_level_per_eV_per_atom": 0.29, "unenhanced_sommerfeld_coefficient_mJ_per_K2_per_mol_of_atoms": 0.69, "density_g_per_cm3": 3.95, "volume_Å3_per_atom": 19.48, "magnetic_order": "ferromagnetic", "kind_of_order_is_decided_in_this_method": true, "net_moment_μB_per_formula_unit": 1.0, "dimensions_of_bonding": 3, "is_polar": false, "nearest_neighbours_Å": {"Cr–S": 2.19, "Cu–S": 2.29}, "neighbours": {"Cu": "4 S at 2.29 Å and 2 Cr at 2.69 Å [CuS₄ tetrahedron, angles 103 to 113°]", "Cr": "4 S at 2.19 Å and 6 Cu at 2.69 Å [CrS₄ tetrahedron]", "S": "1 Cr at 2.19 Å and 3 Cu at 2.29 Å"}, "shortest_distances_of_other_pairs_Å": {"Cu–Cu": 3.81}, "lowest_mixture_of_other_formulas": [{"formula": "CuCr2S4", "space_group": "Fd-3m", "share_of_atoms": 0.438, "formation_energy_eV_per_atom": -0.89, "structure_is_from": "the Materials Project"}, {"formula": "Cu3S2", "space_group": "P-42_1m", "share_of_atoms": 0.312, "formation_energy_eV_per_atom": -0.267, "structure_is_by_analogy": true}, {"formula": "CuS", "space_group": "R-3m", "share_of_atoms": 0.25, "formation_energy_eV_per_atom": -0.293, "structure_is_from": "our own calculations"}], "energy_above_that_mixture_meV_per_atom": 46}, "structure": {"cell": {"a": 5.382}, "sites": [["Cu", "3c", 0, 0.5, 0.5], ["Cr", "1b", 0.5, 0.5, 0.5], ["S", "4e", 0.2655, 0.2655, 0.2655]], "relaxed_in": "r²SCAN", "before_relaxation": {"source": "a calculated one, made by putting other elements into a structure from the Materials Project or the Crystallography Open Database and relaxing it with the learned potential PET-OMat", "space_group": "P-43m", "cell": {"a": 5.398}, "sites": [["Cu", "3c", 0, 0.5, 0.5], ["Cr", "1b", 0.5, 0.5, 0.5], ["S", "4e", 0.2644, 0.2644, 0.2644]]}}, "notes_on_the_results": {"notes": ["Through its 4 S, Cu shares edges with 2 Cr, and corners with 8 Cu (Cu–S–Cu 113°). Through its 4 S, Cr shares edges with 6 Cu.", "The CuS in the mixture lies 8 meV per atom below a measured form, which is in space group P6_3/mmc (COD 9009723).", "The relaxed crystal is itself among the listed phases, one built by analogy with a form of Cu₃VS₄.", "Its electrons could fill whole bands, but these overlap the next by at least 0.93 eV."]}, "run_times": {"relaxation_and_ground_state": ["r²SCAN single point, 16 runs: from 6 s (8 atoms, 250 k-points, light settings) to 31 s (8 atoms, 1,024 k-points, spin-polarised) on 4 vCPUs (AMD EPYC), summing to 3.4 min.", "r²SCAN single point, 6 runs (spin-polarised): from 9 s (16 atoms, 128 k-points, light settings) to 1.8 min (32 atoms, 256 k-points) on 16 vCPUs, summing to 3.9 min.", "r²SCAN relaxation (8 atoms, 256 k-points, spin-polarised, 5 steps): 20 s on 4 vCPUs (AMD EPYC).", "r²SCAN relaxation, 4 runs (spin-polarised): from 14 s (8 atoms, 256 k-points, 6 steps) to 61 s (32 atoms, 64 k-points, 4 steps) on 16 vCPUs (AMD EPYC), summing to 2.1 min.", "r²SCAN single point with band energies (8 atoms, 9×9×9 k-mesh, bands at 68 k-points, spin-polarised): 11 s on 16 vCPUs (AMD EPYC).", "r²SCAN single point with band energies (8 atoms, 9×9×9 k-mesh, bands at 13 k-points, spin-polarised): 16 s on 4 vCPUs (AMD EPYC).", "Together these used 1.9 vCPU-hours."]}}